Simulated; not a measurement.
{"formula": "FrGdS2", "space_group": "R-3m", "property": "Mössbauer parameters", "of": {"nucleus": "155Gd"}, "method": {"name": "r²SCAN+rVV10", "program": "dft", "known_error": "In our tests its isomer shifts missed 17 measured ones by 0.02 mm/s on average, of a range of 0.7."}, "notes": ["The parameters are for atoms at rest. Velocities are for the γ ray of 86.5 keV. The coupling is eQVzz, for the ground level's tabulated quadrupole moment Q of +1270 mb (Stone, IAEA, INDC(NDS)-0833, 2021).", "The isomer shift is against a source in SmPd₃, from the density at the nucleus by a straight line that is fitted to the measured shifts of 17 sites. Thirteen of those sites are in closely related silicides, and none is in an oxide. In our tests on three metals, Vzz was 0.4 to 1.6 times the measured one.", "Spin–orbit coupling is left out, which can move the gradients at and beside Gd. In our tests it moved some heavy elements' by next to nothing, and Bi's in Bi₂Se₃ by over half.", "The gradients are those of the magnetic state, whose order, uneven filling of the orbitals or slight distortion can give a site a gradient or an asymmetry that the structure's symmetry forbids.", "The remaining notes are on the crystal's structure and ground state.", "Nearly all the compounds of Fr from which the hull is built are copies of like elements' compounds, so a missing competing phase is likelier than usual.", "The gap in r²SCAN+rVV10 is typically 20 to 30% too narrow, by our tests.", "r²SCAN+rVV10 can choose the wrong magnetic order, or give one to a crystal that really has none."], "structure": {"cell": {"a": 4.12, "c": 24.533}, "sites": [["Fr", "3a", 0, 0, 0], ["Gd", "3b", 0, 0, 0.5], ["S", "6c", 0, 0, 0.2267]], "relaxed_in": "r²SCAN+rVV10", "starting_structure": "a guess, made by putting other elements into another crystal's structure, with its cell estimated from like compounds, by learned potentials and a fit to DFT's volumes"}, "values": {"sites": {"Gd": {"isomer_shift_mm_per_s": 0.52, "quadrupole_coupling_mm_per_s": 2.59, "Vzz_1e21_V_per_m2": 5.89, "asymmetry": 0.01, "Vzz_axis": "along c"}}}, "ground_state": {"method": "r²SCAN+rVV10", "program": "dft", "energy_above_hull_meV_per_atom": 0, "magnetic_order": "antiferromagnetic"}, "notes_on_the_results": {"notes": ["No hyperfine field is given, since in our tests at Eu and Gd its contact part was 3 to 8 times the whole measured field."]}, "run_times": {"this_property": ["r²SCAN+rVV10 single point with electric field gradients (8 atoms, 196 k-points, spin-polarised): 13 s on 16 vCPUs (AMD EPYC)."]}}